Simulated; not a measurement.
{"formula": "Y3Fe5O12", "space_group": "Ia-3d", "property": "the electronic and static permittivities, Born charges and optical vibrations at Γ", "method": {"name": "the dielectric response, starting from the crystal as relaxed in PBE0", "program": "our DFT code", "run_in": "PBE0", "as_run": ["Our DFT code calculated the response to a field by perturbation theory in PBE0, for the relaxed crystal, in its magnetic order."], "by_quantity": ["birefringence: PBE0, of the electrons alone, at long wavelengths; in size", "refractive index: PBE0, of the electrons alone, at long wavelengths"], "in_general": "Perturbation theory gives the electronic permittivity and, except in most magnets, the Born charges. Where it can't take the ground state's functional, another stands in. Harmonic vibrations give the ions' part. Against measurements, r²SCAN's electronic permittivity was typically 5% off (HSE06's 2%), at worst 31% high or 66% low, and the top frequency 3%. Across 120 crystals, r²SCAN's static permittivity was typically 4% off below 20, and 21% above. Our DFT code gives the electrons' response and force constants. A repeat uses VASP. Our own scripts take slopes where runs give only forces or Berry phases, impose symmetry and sum rules, find the modes, and apply Gonze and Lee's formulas."}, "values": {"electronic_permittivity": 4.56, "static_permittivity": null, "refractive_index": 2.136, "birefringence": 0, "lowest_optical_vibration_at_Γ_in_cm⁻¹": null, "highest_vibration_at_Γ_without_the_longitudinal_shift_in_cm⁻¹": null, "highest_vibration_at_Γ_with_the_longitudinal_shift_in_cm⁻¹": null}, "structure": {"cell": {"a": 12.367}, "sites": [["Y", "24c", 0.125, 0, 0.25], ["Fe", "16a", 0, 0, 0], ["Fe", "24d", 0.375, 0, 0.25], ["O", "96h", 0.0268, 0.0563, 0.6508]], "relaxed_in": "PBE0", "starting_structure": "a measured one from the Crystallography Open Database"}, "notes_on_the_results": {"notes": ["Our DFT code calculated the response to a field by perturbation theory in PBE0, for the relaxed crystal, in its magnetic order.", "Electronic permittivity ε∞, with the ions held: 4.56. Well below the gap and above the vibrations, the mean gives a refractive index of 2.136.", "Born charges in e, as means over directions: Y +3.85, Fe1 +4.05, Fe2 +2.93 (principal values +2.61, +2.61 and +3.56), O −2.37 (principal values −3.15, −2.04 and −1.92).", "The run for the vibrations at Γ was stopped at our time limit, so neither they nor the static permittivity are given."]}, "run_times": {"this_calculation": ["Our DFT code, PBE0 DFPT Γ-point phonons with their ground state, unfinished (80 atoms, 2×2×2 k-mesh, spin-polarised): 10 h on 32 vCPUs (AMD EPYC).", "Our DFT code, PBE0 single point (80 atoms, 2×2×2 k-mesh, spin-polarised): 34 min on 16 vCPUs (AMD EPYC).", "Our DFT code, PBE0 DFPT permittivity and Born charges with their ground state (80 atoms, 2×2×2 k-mesh, spin-polarised): 58 min on 32 vCPUs (AMD EPYC).", "Together these used 360 vCPU-hours."]}}